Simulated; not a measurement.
{"formula": "Cs3ScSb2", "space_group": "Ibam", "property": "relaxed structure and formation energy", "method": {"name": "r²SCAN+rVV10", "program": "dft"}, "notes": ["A learned potential took the relaxation's first steps, and DFT finished it. No distortion of lower symmetry was looked for, except any that an order of spins or orbitals brings, so the crystal may be unstable against one.", "The values with spin–orbit coupling rest on a further run, with no atom moved. All the others leave it out.", "The hull is built from a list of measured and predicted phases of these elements, in the same method. Most of those were relaxed by a learned potential and then loosely by DFT, which in a few left the potential's cell as it was.", "In our tests the cohesive energies of 22 transition metals missed by 0.4 eV per atom on average, and a compound carries its elements' errors in proportion.", "A label such as Cs1 counts that element's sites, in the structure's order.", "The formation energy is relative to bcc Cs, hcp Sc (ferromagnetic in r²SCAN+rVV10, unlike the real metal; the moments lower that metal by about 40 meV per Sc atom) and rhombohedral Sb.", "Our list of phases has no other structure of this formula, so none was compared.", "Without spin–orbit coupling, a narrow gap in r²SCAN+rVV10 of a compound of Sb, Te, Hg or Tl can be too wide as well as too narrow."], "values": {"formation_energy_eV_per_atom": -0.788, "energy_above_hull_meV_per_atom": 0, "cohesive_energy_eV_per_atom": 2.81, "band_gap_eV": 0.99, "gap_is_direct": true, "least_direct_gap_eV": 0.99, "density_g_per_cm3": 4.09, "volume_Å3_per_atom": 46.54, "magnetic_order": "none", "formation_energy_with_spin_orbit_eV_per_atom": -0.789, "band_gap_with_spin_orbit_eV": 0.97, "least_direct_gap_with_spin_orbit_eV": 0.97, "dimensions_of_bonding": 3, "is_polar": false, "nearest_neighbours_Å": {"Sc–Sb": 2.89, "Cs–Cs": 3.75, "Cs–Sb": 3.78}, "neighbours": {"Cs1": "6 Cs (2 at 3.75 and 4 at 4.29 Å) and 4 Sb at 3.78 Å", "Cs2": "4 Sb (1 at 3.89, 1 at 3.90 and 2 at 4.04 Å), 2 Sc at 4.06 Å and 4 Cs (2 at 4.29 and 2 at 4.44 Å) [1 more Sb at 4.51 Å]", "Sc": "4 Sb at 2.89 Å, 2 Sc at 3.75 Å and 4 Cs at 4.06 Å", "Sb": "2 Sc at 2.89 Å (81° apart) and 6 Cs at 3.78 to 4.04 Å [1 more Cs at 4.51 Å]"}, "lowest_mixture_of_other_formulas": [{"formula": "Cs3Sb", "space_group": "Pmmn", "share_of_atoms": 0.667, "formation_energy_eV_per_atom": -0.578, "structure_is_from": "our own calculations"}, {"formula": "ScSb", "space_group": "Fm-3m", "share_of_atoms": 0.333, "formation_energy_eV_per_atom": -1.13, "structure_is_from": "the Materials Project"}], "energy_above_that_mixture_meV_per_atom": -25}, "structure": {"cell": {"a": 8.991, "b": 16.559, "c": 7.503}, "sites": [["Cs", "4a", 0, 0, 0.25], ["Cs", "8j", 0.2254, 0.3207, 0], ["Sc", "4b", 0.5, 0, 0.25], ["Sb", "8j", 0.1771, 0.592, 0]], "relaxed_in": "r²SCAN+rVV10", "before_relaxation": {"source": "a guess, made by putting other elements into another crystal's structure, and relaxing or resizing it with learned potentials", "space_group": "Ibam", "cell": {"a": 9.006, "b": 16.657, "c": 7.516}, "sites": [["Cs", "4a", 0, 0, 0.25], ["Cs", "8j", 0.2265, 0.3214, 0], ["Sc", "4b", 0.5, 0, 0.25], ["Sb", "8j", 0.1789, 0.5925, 0]]}}, "notes_on_the_results": {"notes": ["The relaxed crystal is itself among the listed phases, one built by analogy with a form of K₃ScSb₂.", "No moments survive from a start with parallel spins.", "The band gap is direct, at Γ."], "on_the_method": {"known_error": "On compounds with a large volume per atom in our tests, it missed measured formation enthalpies by 0.06 eV per atom and volumes by 1.7% on average. Its competing phases and elements may have used any of our builds. Put on one zero, their energies agreed within 0.13 meV per atom in nine of ten, but about one magnetic run in fifty ended in another state."}}, "run_times": {"relaxation_and_ground_state": ["The learned potential PET-MAD, first guess at the structure, which DFT may not use (12 atoms): 13 s on 4 vCPUs (AMD EPYC).", "r²SCAN+rVV10 single point, 2 runs (12 atoms): 23 s (24 k-points) and 44 s (16 k-points, spin-polarised) on 4 vCPUs (Intel Xeon).", "r²SCAN+rVV10 single point (12 atoms, 128 k-points): 9 s on 16 vCPUs (AMD EPYC).", "r²SCAN+rVV10 relaxation (12 atoms, 16 k-points, 6 steps): 30 s on 4 vCPUs (Intel Xeon).", "r²SCAN+rVV10 relaxation, 2 runs (12 atoms, 2 steps): 7 s (32 k-points) and 7 s (75 k-points) on 16 vCPUs (AMD EPYC).", "r²SCAN+rVV10 single point with band energies (12 atoms, 48 k-points, bands at 62 k-points): 22 s on 16 vCPUs (Intel Xeon).", "r²SCAN+rVV10 single point with band energies (12 atoms, 48 k-points, bands at 4 k-points): 24 s on 4 vCPUs (Intel Xeon).", "r²SCAN+rVV10+SOC single point with band energies (12 atoms, 24 k-points, bands at 9 k-points): 11 s on 16 vCPUs (AMD EPYC).", "Together these used 24 vCPU-minutes."]}}